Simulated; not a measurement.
{"formula": "Tl3USn2S6", "space_group": "C2/m", "property": "magnetic ordering temperature, exchange couplings and magnons", "method": {"name": "r²SCAN+rVV10 fit to collinear orders' energies, with a classical Monte Carlo", "program": "The DFT code and UppASD 6.0.2", "known_error": "Our tests had too few crystals with such spins to give its error."}, "notes": ["These values belong to the calculated collinear order, which may well not be the real one, and another order would have others.", "The couplings are from the energies of collinear orders, with the relaxed crystal held. 10 runs were made, in cells of up to 24 atoms. The k-meshes have 16 to 20 points.", "The Curie–Weiss temperature is much rougher than an ordering temperature, and can have the wrong sign where couplings compete.", "With the same couplings, quantum spins S would have mean-field and Curie–Weiss temperatures (S + 1)/S times as large as these classical ones.", "The remaining notes are on the crystal's structure and ground state.", "A partly filled 5f shell has several states in r²SCAN, and a calculation can end in one that is up to 0.1 eV per atom above the lowest, with another gap and another ranking of the magnetic orders.", "The ground state's moments on uranium are the spins alone, without the orbital moments that spin–orbit coupling brings. The real moments on uranium, and their order, may be quite different, or they may vanish.", "r²SCAN puts the filled 5f levels of uranium too high and the empty ones too low, so the real gap may be much wider than r²SCAN's.", "With spin–orbit coupling a gap in r²SCAN+rVV10 is usually too narrow, so it needn't be nearer the real one than the gap without.", "r²SCAN+rVV10 can choose the wrong magnetic order, or give one to a crystal that really has none."], "caution": "Some of these results are doubtful; see the notes after them.", "structure": {"cell": {"a": 7.189, "b": 12.301, "c": 7.562, "beta": 107.83}, "sites": [["Tl", "2a", 0, 0, 0], ["Tl", "4g", 0, 0.3283, 0], ["U", "2d", 0, 0.5, 0.5], ["Sn", "4h", 0, 0.1671, 0.5], ["S", "4i", 0.2658, 0, 0.7113], ["S", "8j", 0.2192, 0.3454, 0.6987]], "relaxed_in": "r²SCAN+rVV10", "starting_structure": "a calculated one from the Alexandria database"}, "values": {"neel_temperature_K": null}, "ground_state": {"method": "r²SCAN+rVV10", "program": "dft", "energy_above_hull_meV_per_atom": 5, "magnetic_order": "antiferromagnetic"}, "notes_on_the_results": {"notes": ["The fit is too poor for any of the figures below to be given as a value. Such a misfit comes from couplings of more than two spins, from orbitals that are filled differently in different orders, or from longer couplings than could be fitted.", "They are fitted to E = −Σ J e·e over pairs of unit vectors, so a positive J favours parallel spins. There are 4 couplings, out to 8.7 Å, which take in those of longer bonds. Of the couplings, 2 are too small to tell from none, and taken as none. The fit misses the energies by 0.67 meV per spin, where those energies span 3.5 meV per spin. The spins are U 1.0 μB, by the orders' net moments. Spin–orbit coupling is left out, and the functional describes the f moments of U badly, so what follows may be far from the truth.", "The chief couplings in meV, each with the first atom's number of such neighbours and how their spins lie: U–U −0.44 (4 at 7.12 Å, parallel), −0.81 (2 at 8.69 Å, opposed).", "All of one atom's couplings add up to: U −0.13 meV. In such a sum each counts as positive where it favours this order. In the model, parallel spins lie 1.6 meV per spin above this order, with the structure held.", "Cooled in UppASD, the model ends in another collinear order, 1.7 meV per spin below this order. In that state the U–U pairs at 7.12 Å that are parallel in this order have a mean cosine of −1.00.", "In a classical Monte Carlo (UppASD) the cooled state orders at 9.1 K, against 13 K in mean field. That state isn't the collinear order that was calculated. The Curie–Weiss temperature is −13 K for these classical spins."]}, "run_times": {"this_property": ["r²SCAN+rVV10 single point, 10 runs (24 atoms, spin-polarised): from 11 s (16 k-points) to 24 s (20 k-points) on 16 vCPUs (Intel Xeon), summing to 2.6 min.", "UppASD, classical Heisenberg Monte Carlo temperature scan with the model's ground state (2 spins and 6 couplings per cell, supercells of some thousands of spins): 16 s on 16 vCPUs (Intel Xeon).", "Together these used 46 vCPU-minutes."]}}